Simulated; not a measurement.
{"formula": "CaFeAl3", "space_group": "Pm-3m", "property": "plasma frequency and Fermi velocity", "method": {"name": "r²SCAN", "program": "The DFT code and BoltzTraP2 26.3.1", "known_error": "In our tests on 28 metals, its plasma frequencies missed the measured ones by 13% in the median and were mostly too high, most of all in the magnets Fe and FeSn, at 1.7 and 2.6 times the measured."}, "notes": ["BoltzTraP2 interpolated the bands from 506 irreducible k-points. The sums over the Fermi surface are at 300 K, without spin–orbit coupling. The plasma frequency is Drude's, unscreened. All electrons are taken to have one mean free path λ, which isn't calculated. Correlations that make electrons heavier are left out.", "These are the figures of the magnetic order that is given, and can change much with that order.", "The remaining notes are on the crystal's structure and ground state.", "r²SCAN puts the magnetic metals Cr, Fe and Co too low in energy beside many of their compounds, so one that has been made can seem unstable, most of all where that element is among its competing phases.", "r²SCAN can give a metal moments that are too large, or that the real one lacks, and can choose the wrong order."], "structure": {"cell": {"a": 4.549}, "sites": [["Ca", "1a", 0, 0, 0], ["Fe", "1b", 0.5, 0.5, 0.5], ["Al", "3c", 0, 0.5, 0.5]], "relaxed_in": "r²SCAN", "starting_structure": "a calculated one from the Alexandria database"}, "values": {"plasma_frequency_eV": 2.01, "rms_fermi_velocity_1e5_m_per_s": 3.67, "resistivity_times_mean_free_path_1e-16_ohm_m2": 48.0, "spin_polarisation_of_current_percent": 84}, "ground_state": {"method": "r²SCAN", "program": "dft", "energy_above_hull_meV_per_atom": 140, "magnetic_order": "ferromagnetic"}, "notes_on_the_results": {"notes": ["The mean plasma frequency is 1.93 eV for the majority spin and 0.57 eV for the minority spin, which add in squares. In these sums the two spins have 0.19 and 0.03 states per eV and atom, with root-mean-square velocities of 3.75 and 2.97 × 10⁵ m/s. With one relaxation time, the current's spin polarisation is 84%, in favour of the majority spin."]}, "run_times": {"this_property": ["r²SCAN single point with band energies, 2 runs (5 atoms, 11×11×11 k-mesh, spin-polarised): 8 s (bands at 40 k-points) and 8 s (bands at 91 k-points) on 4 vCPUs (AMD EPYC).", "r²SCAN single point with band energies, 5 runs (5 atoms, 11×11×11 k-mesh, spin-polarised): from 4 s (bands at 320 k-points) to 7 s (bands at 506 k-points) on 16 vCPUs, summing to 30 s.", "BoltzTraP2, band interpolation and Boltzmann transport, 4 runs (5 atoms, 6 bands): from 5 s (40 irreducible k-points) to 9 s (506 irreducible k-points) on 4 vCPUs (Intel Xeon), summing to 26 s.", "Together these used 11 vCPU-minutes."]}}